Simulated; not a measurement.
{"formula": "CuAg3Au4", "space_group": "I4/mmm", "property": "orbital make-up of the electronic states", "method": {"name": "r²SCAN, with Löwdin's projections of the states", "program": "our DFT code", "known_error": "In our tests on 61 crystals, our DFT code and VASP agreed within 0.05 eV on a centre and 1 point on a share nine times in ten, but another choice of orbitals often changes a share by 10 to 60% of itself, and typically moves a centre by 0.1 eV, or by 0.3 for an early metal's d and 0.7 for a metal's p."}, "notes": ["Our DFT code projects the states on free atoms' orbitals, made orthogonal by Löwdin's method, and our own script averages over energy, so counts and shares are approximate.", "A shell's centre is the mean energy of the middle 80% of its filled states, over all its element's atoms, and its marks are the means around their 10% and 90% points. Its count includes its share of the bonds, so a formally empty shell has one too.", "Energies are from the Fermi level, and states are counted down to −12 eV. A shell may have gaps between its marks, so its centre is a mean and needn't be a level. Weight in a distant band can pull a mark far out, and the centre too.", "Densities of states are of both spins, and are converged to about 5%, except beside narrow peaks and in dips. Those at the Fermi level are averaged over about 0.1 eV, so beside a steep edge they take in its tail.", "These states are calculated without spin–orbit coupling, which would split Au 5d."], "caution": "Some of these results are doubtful; see the notes after them.", "values": {"filled_shells": {"Cu 3d": {"electrons_per_atom": 9.8, "centre_eV": -2.34, "lower_mark_eV": -4.0, "upper_mark_eV": -1.8}, "Ag 4d": {"electrons_per_atom": 9.9, "centre_eV": -4.71, "lower_mark_eV": -6.3, "upper_mark_eV": -3.0}, "Au 5d": {"electrons_per_atom": 9.8, "centre_eV": -4.48, "lower_mark_eV": -6.3, "upper_mark_eV": -2.6}}, "states_at_the_fermi_level_per_eV_per_atom": 0.26, "mean_states_per_eV_per_atom_in_ranges_from_the_fermi_level": {"−1.5 to 0 eV": 0.26, "−0.3 to 0 eV": 0.25, "0 to 0.3 eV": 0.27, "0 to 1.5 eV": 0.26}, "shares_at_the_fermi_level_percent": {"Au 5d": 16, "Ag 4d": 6, "Cu 3d": 4, "the rest": 74}, "states_at_the_fermi_level_per_eV_per_atom_of_its_element": {"Cu 3d": 0.091, "Ag 4d": 0.041, "Au 5d": 0.082}}, "structure": {"cell": {"a": 4.06, "c": 16.197}, "sites": [["Cu", "2a", 0, 0, 0], ["Ag", "2b", 0, 0, 0.5], ["Ag", "4e", 0, 0, 0.2502], ["Au", "8g", 0, 0.5, 0.1202]], "relaxed_in": "r²SCAN", "starting_structure": "a calculated one from the Alexandria database"}, "ground_state": {"method": "r²SCAN", "program": "our DFT code", "energy_above_hull_meV_per_atom": 23, "magnetic_order": "none"}, "notes_on_the_results": {"notes": ["Within 1.5 eV of the Fermi level the density of states, per eV and atom and averaged over about 0.1 eV, is highest (0.29) at −1.25 eV. Within 1.5 eV of the Fermi level it is lowest (0.22) at +1.05 eV.", "The rest of the states lies in shells that aren't named, such as most elements' outer s, or in no orbital, as between the atoms. At the Fermi level it is so large that the named shells are a poor description. Most metals' empty p shells aren't projected on, so their neighbours' counts and shares take in part of that weight."]}, "run_times": {"this_property": ["Our DFT code, r²SCAN single point with density of states (8 atoms, 9×9×9 k-mesh, 17×17×17 k-mesh for the density of states): 23 s on 16 vCPUs (AMD EPYC)."]}}